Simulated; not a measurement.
{"formula": "ScPtZn4", "space_group": "P6/mmm", "property": "electric field gradients and quadrupole couplings", "method": {"name": "r²SCAN", "program": "dft", "known_error": "These runs use's own PAW data, which differ from the ground state's."}, "notes": ["The gradients are for atoms at rest. Vzz is the tensor's principal value of largest size. A coupling is the size of eQVzz/h, for the isotope's tabulated quadrupole moment Q (Stone, IAEA, INDC(NDS)-0833, 2021).", "Spin–orbit coupling is left out, which can move the gradients at and beside Pt. In our tests it moved some heavy elements' by next to nothing, and Bi's in Bi₂Se₃ by over half.", "We haven't compared a gradient at Pt with measurement, so the known error doesn't cover it."], "caution": "Some of these results are doubtful; see the notes after them.", "structure": {"cell": {"a": 4.313, "c": 5.657}, "sites": [["Sc", "1a", 0, 0, 0], ["Pt", "1b", 0, 0, 0.5], ["Zn", "4h", "1/3", "2/3", 0.2678]], "relaxed_in": "r²SCAN", "starting_structure": "a calculated one from the Alexandria database"}, "values": {"sites": {"Sc": {"Vzz_1e21_V_per_m2": -5.01, "asymmetry": 0.0, "isotope": "45Sc", "quadrupole_coupling_size_MHz": 26.6, "highest_NQR_line_MHz": 5.71}, "Pt": {"Vzz_1e21_V_per_m2": -4.1, "asymmetry": 0.0, "Vzz_axis": "along c (towards a neighbouring Sc)"}, "Zn": {"Vzz_1e21_V_per_m2": 3.71, "asymmetry": 0.0, "isotope": "67Zn", "quadrupole_coupling_size_MHz": 11.0, "highest_NQR_line_MHz": 3.29}}}, "ground_state": {"method": "r²SCAN", "program": "dft", "energy_above_hull_meV_per_atom": 47, "magnetic_order": "none"}, "notes_on_the_results": {"notes": ["At Pt, a coarser mesh of k-points changes the gradient by 16%.", "By Löwdin's projections in the DFT code, Pt's d orbitals hold 9.24 electrons, and dxy + dx²−y² − (dxz + dyz)/2 − dz² is +0.12, with z along the axis of Vzz. These counts move charge from anions to cations, so they compare only between sites with like neighbours, and to about 0.03 electron. A positive imbalance makes Vzz more positive, but uneven p orbitals, which aren't counted, often outweigh it.", "The gradient at Pt is what is left of large parts that cancel.", "At Sc and Zn, a coarser mesh of k-points may change the gradient by up to a quarter, or by 0.04 × 10²¹ V/m² where it is small."]}, "run_times": {"this_property": ["r²SCAN single point with electric field gradients (6 atoms, 5,415 k-points): 23 s on 4 vCPUs (Intel Xeon).", "r²SCAN single point with electric field gradients on a coarser k-mesh as a check (6 atoms, 2,475 k-points): 61 s on 4 vCPUs (Intel Xeon).", "r²SCAN single point (6 atoms, 1,296 k-points): 11 s on 4 vCPUs (AMD EPYC).", "Together these used 6.3 vCPU-minutes."]}}